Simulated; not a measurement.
{"formula": "HoRu2P2", "space_group": "I4/mmm", "property": "relaxed structure and formation energy", "method": {"name": "r²SCAN", "program": "our DFT code", "known_error": "On compounds of trivalent lanthanides with 4f in the core in our tests, it missed measured volumes by 1.5% and five formation enthalpies by 0.1 eV per atom on average. Its competing phases and elements may have used one too. Put on one zero, their energies agreed within 0.13 meV per atom in nine of ten, but about one magnetic run in fifty ended in another state."}, "notes": ["A learned potential took the relaxation's first steps, and DFT finished it. No distortion of lower symmetry was looked for, except any that an order of spins or orbitals brings, so the crystal may be unstable against one.", "The hull is built from a list of measured and predicted phases of these elements, in the same method. Most of those were relaxed by a learned potential and then loosely by DFT, which in a few left the potential's cell as it was.", "The states at the Fermi level are averaged over about 0.1 eV.", "Our list of phases has no other structure of this formula, so none was compared.", "Ho is calculated as trivalent, with its 4f electrons held in the core, so their moment and levels are left out. Its PAW file is pslibrary's, regenerated with an added f projector that was set by agreement with VASP.", "Holding 4f in the core leaves false steps in formation energy from one lanthanide to the next. The energy above the hull mostly cancels these steps. A frozen 4f shell overstates the lanthanides' contraction. In our r²SCAN tests against measured cells, insulators' volumes were typically 2% too large with Pr or Nd and 1 to 2% too small with Dy to Tm, against 0.5% too large with Y, La or Lu."], "structure": {"cell": {"a": 4.026, "c": 9.482}, "sites": [["Ho", "2a", 0, 0, 0], ["Ru", "4d", 0, 0.5, 0.25], ["P", "4e", 0, 0, 0.3752]], "relaxed_in": "r²SCAN", "before_relaxation": {"source": "a calculated one from the Materials Project", "space_group": "I4/mmm", "cell": {"a": 4.031, "c": 9.473}, "sites": [["Ho", "2a", 0, 0, 0], ["Ru", "4d", 0, 0.5, 0.25], ["P", "4e", 0, 0, 0.3751]]}}, "values": {"formation_energy_eV_per_atom": -1.144, "energy_above_hull_meV_per_atom": 0, "band_gap_eV": 0.0, "states_at_fermi_level_per_eV_per_atom": 0.36, "unenhanced_sommerfeld_coefficient_mJ_per_K2_per_mol_of_atoms": 0.85, "density_g_per_cm3": 9.27, "volume_Å3_per_atom": 15.37, "magnetic_order_without_4f_moments": "none", "dimensions_of_bonding": 3, "is_polar": false, "nearest_neighbours_Å": {"Ru–P": 2.34, "Ho–P": 3.08}, "neighbours": {"Ho": "8 P at 3.08 Å and 8 Ru at 3.11 Å [2 more P at 3.56 Å]", "Ru": "4 P at 2.34 Å, 4 Ru at 2.85 Å and 4 Ho at 3.11 Å [RuP₄ tetrahedron, angles 105 to 119°]", "P": "4 Ru at 2.34 Å, 1 P at 2.37 Å and 4 Ho at 3.08 Å"}, "lowest_mixture_of_other_formulas": [{"formula": "Ho5Ru19P12", "space_group": "P-62m", "share_of_atoms": 0.697, "formation_energy_eV_per_atom": -0.947, "structure_is_from": "the Materials Project"}, {"formula": "HoP", "space_group": "Fm-3m", "share_of_atoms": 0.206, "formation_energy_eV_per_atom": -1.876, "structure_is_from": "the Materials Project"}, {"formula": "RuP2", "space_group": "Pnnm", "share_of_atoms": 0.097, "formation_energy_eV_per_atom": -0.69, "structure_is_from": "the Materials Project"}], "energy_above_that_mixture_meV_per_atom": -29}, "notes_on_the_results": {"notes": ["The formation energy is relative to hcp Ho (taken without spin, though weak 5d moments would lower it by about 20 meV per atom), hcp Ru and black P (measured enthalpies usually start from red P or else from white P, which lies higher).", "The relaxed crystal is itself among the listed phases, one from the Materials Project, and the Materials Project or the COD lists a sample in its space group.", "No lower state came from starting with parallel spins."]}, "run_times": {"relaxation_and_ground_state": ["Our DFT code, r²SCAN single point, 5 runs (5 atoms): from 5 s (400 k-points, light settings) to 9 s (128 k-points, spin-polarised) on 4 vCPUs (AMD EPYC), summing to 36 s.", "Our DFT code, r²SCAN relaxation, 2 runs (5 atoms): 11 s (512 k-points, 5 steps) and 14 s (1,152 k-points, 4 steps) on 4 vCPUs (AMD EPYC).", "Our DFT code, r²SCAN single point with band energies (5 atoms, 600 k-points, bands at 284 k-points): 12 s on 4 vCPUs (AMD EPYC).", "Together these used 4.9 vCPU-minutes."]}}